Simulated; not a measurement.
{"formula": "AgHg2AlS4", "space_group": "I-42m", "property": "pair of antisites", "of": {"defect": "Ag and Hg on each other's sites", "charge": 0}, "method": {"name": "r²SCAN supercell, relaxed in a fixed cell", "program": "dft", "known_error": "It wasn't checked against measurement; in our tests larger cells changed it by up to 0.52 eV, and may change it by more where the two atoms aren't neighbours or leave their sites."}, "notes": ["Two nearby atoms of unlike elements, from among Ag, Al and Hg, were exchanged in a supercell of 64 atoms that repeats every 11.7 Å, and all atoms were relaxed in the fixed cell.", "Only the neutral defect was calculated, though in a crystal with a gap a charged one may cost less.", "The values leave out spin–orbit coupling.", "The remaining notes are on the crystal's structure and ground state.", "r²SCAN puts Cu's and Ag's filled d levels too high, so such a compound's gap is typically 0.6 to 1.1 eV too narrow, and can close."], "structure": {"cell": {"a": 5.837, "c": 11.056}, "sites": [["Ag", "2a", 0, 0, 0], ["Hg", "4d", 0, 0.5, 0.25], ["Al", "2b", 0, 0, 0.5], ["S", "8i", 0.2283, 0.2283, 0.3865]], "relaxed_in": "r²SCAN", "starting_structure": "a calculated one, made by putting other elements into a structure from the Materials Project or the Crystallography Open Database and relaxing it with the learned potential PET-OMat"}, "values": {"energy_to_exchange_two_nearby_atoms_eV": 0.23}, "ground_state": {"method": "r²SCAN", "program": "dft", "energy_above_hull_meV_per_atom": 22, "magnetic_order": "none"}, "notes_on_the_results": {"notes": ["The cheapest pair is Ag–Hg (4.02 Å), whose exchange takes 0.23 eV.", "The mean distance to the atoms that were nearest to each site goes from 2.57 to 2.59 Å with Hg on Ag's site (4 S) and from 2.56 to 2.53 Å with Ag on Hg's site (4 S).", "The crystal's gap in r²SCAN is 0.87 eV, and the swap leaves no level deep in it, and no free electrons or holes.", "A learned potential (PET-OMat) gave DFT its first guesses, and found no other low minimum by pushing the atoms around this pair, leaving aside any in which it goes back. Also relaxed: Al–Hg (4.02 Å), 0.35 eV higher. A further pair was relaxed only with that potential, which puts Ag–Al (4.13 Å) higher, though it can misrank them."]}, "run_times": {"this_property": ["The learned potential PET-OMat, relaxations of a supercell with an antisite pair (64 atoms, 3 defect positions): 45 s on 16 vCPUs (AMD EPYC).", "r²SCAN relaxation in a fixed cell, 2 runs (64 atoms, 9 k-points, 5 steps): 27 to 59 s each on 16 vCPUs (Intel Xeon 6975P-C).", "r²SCAN relaxation in a fixed cell (64 atoms, 9 k-points, 5 steps): 6 s on one H100 GPU.", "r²SCAN single point, 2 runs (64 atoms, 9 k-points, spin-polarised): 42 to 55 s each on 16 vCPUs (AMD EPYC).", "r²SCAN single point, 3 runs: from 10 s (8 atoms, 72 k-points) to 4.1 min (64 atoms, 9 k-points, spin-polarised) on 4 vCPUs, summing to 6.5 min.", "r²SCAN single point (64 atoms, 32 k-points): 6 s on one H100 GPU.", "Together these used 87 vCPU-minutes and 11 s of an H100.", "Its runs, timed or not, include those on the perfect crystal."]}}